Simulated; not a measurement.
{"formula": "Rb3Ag4Br9", "space_group": "R-3m", "property": "Bader charges", "method": {"name": "r²SCAN+rVV10, with Bader's analysis of the density", "program": "our DFT code", "known_error": "In our tests on over 100 crystals, our DFT code's and VASP's mean charges of an element differed by 0.01 e in the median, and by about 0.3 e at most, in perchlorates, where our DFT code's match a calculation with all the electrons."}, "notes": ["Sites are numbered by element in the order of the structure's list, and are given only where an element's atoms differ by 0.05 e or more.", "A Bader charge is not an oxidation state: in a salt it's usually smaller, and in an alloy it also counts how the atoms share the space.", "Our own script averages the atoms' charges, and gives any maximum of the density on a bond between two like atoms of a non-metal or metalloid to those atoms.", "Electrons between the atoms, as in an electride, count as an atom's unless the density has a maximum there."], "caution": "The crystal's structure or ground state is in some doubt; see the notes after the results.", "structure": {"cell": {"a": 7.433, "c": 30.573}, "sites": [["Rb", "3a", 0, 0, 0], ["Rb", "6c", 0, 0, 0.4223], ["Ag", "6c", 0, 0, 0.1669], ["Ag", "6c", 0, 0, 0.28], ["Br", "9e", 0.5, 0, 0], ["Br", "18h", 0.1635, 0.8365, 0.8937]], "relaxed_in": "r²SCAN+rVV10", "starting_structure": "a calculated one from the Alexandria database"}, "values": {"mean_charges_e": {"Rb": 0.87, "Ag": 0.59, "Br": -0.55}, "charges_of_unlike_sites_e": {"Ag1": 0.56, "Ag2": 0.62}, "mean_basin_volumes_Å3": {"Rb": 29.5, "Ag": 18.9, "Br": 34.4}}, "ground_state": {"method": "r²SCAN+rVV10", "program": "our DFT code", "energy_above_hull_meV_per_atom": 33, "magnetic_order": "none"}, "notes_on_the_results": {"notes": ["The basins leave out 3% of the cell, where the density is under 0.001 electrons per bohr³.", "The remaining notes are on the crystal's structure and ground state.", "The crystal's relaxation began in space group R32 with 16 atoms in the primitive cell, and ended within 0.03 Å of the higher symmetry of space group R-3m.", "By the formula's charges, there are holes on its Ag or its anions, which r²SCAN+rVV10 may spread too far. So the real crystal may have moments or a gap, as most other salts with such holes do in our calculations."]}, "run_times": {"this_property": ["Our DFT code, r²SCAN+rVV10 single point with Bader charges (16 atoms, 196 k-points): 27 s on 16 vCPUs (Intel Xeon)."]}}